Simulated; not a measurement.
{"material": "amorphous SiO₂/largely crystalline HfO₂ with an oxide layer of 75% Be and 25% Ti", "family": "dipole layers between amorphous silica and largely crystalline hafnia", "design": {"dopant": "Ti", "codopant": "Be", "share": 75}, "added_cations_1e14_per_cm2": {"Be": 5.44, "Ti": 1.81}, "method": "Learned potentials made this structure. NEP89 quenched the two films, and PET-MAD relaxed them, and then, with every mass set to 25 u, melted the middle of the stack at 5000 K, held it at 3200 K for 4.5 ps, cooled it to 1400 K in 9 ps and then to 100 K, and relaxed it. r²SCAN at 500 eV (PAW, Γ point, dipole correction) then relaxed it for up to 12 steps, towards 0.12 eV/Å. Atoms tagged 0 stayed where the potentials put them, and those tagged 2 moved as one body. The undoped stacks' and crystalline oxides' values were calculated beforehand in the DFT code, with the same PAW files. A threshold shift is the vacuum step of a blank, which is the same stack with a layer of HfO₂, less this stack's.", "check_against_measurements": "This method missed its check: for six elements, differences between mean shifts were 0.32 V off, where 0.25 was allowed and predicting no change gives 0.44. That supports a large change's direction, and not its size. The other quantities are unchecked. No measured shift was compared for Be. Measured with Ti alone, in other stacks: about +0.25 V for 1 nm of its oxide (Maeng et al., Applied Physics Letters 96, 082905, 2010).", "limits": "There is no silicon channel, gate metal or fixed charge, and the layer was put at the interface by hand. The potentials have no explicit long-range electrostatics. PET-MAD's energies favour large dipoles more than r²SCAN's do, so it probably exaggerates differences between layers. The slab's free faces can set its gap. The melt's height is fixed by an assumed volume for each oxide, which the added thickness mostly repeats.", "note": "This is one small glass. Its step scatters from glass to glass by 0.6 to 1.2 V, depending on the layer, so only the mean of many is a prediction. A state's shares are as the DFT code divides it among the atoms, and another division would give other shares.", "zero_of_the_shifts": "The blank only adds HfO₂ to HfO₂, which should shift nothing, yet its vacuum step lies 0.26 ± 0.05 V from that of the stack with no layer, for an unknown cause. So the zero of these shifts is unsure by about that much, and those from the blank were mostly more negative than the measured ones.", "threshold_shift_of_all_cells_V": {"mean": 0.125, "standard_error": 0.074, "cells": 128, "mean_from_the_stack_with_no_layer": 0.389}, "r2SCAN": {"vacuum_step_hafnia_less_silica_eV": -0.859, "slab_gap_eV": 2.937, "highest_filled_state_shares": {"O": 0.95, "Si": 0.0, "Hf": 0.05, "Ti": 0.0, "Be": 0.0}, "lowest_empty_state_shares": {"O": 0.2, "Si": 0.0, "Hf": 0.02, "Ti": 0.76, "Be": 0.02}, "threshold_shift_V": -1.527, "largest_force_left_eV_per_angstrom": 0.078, "dopants": {"Be": {"effective_coordination_number": 3.33, "oxygen_bond_angstrom": 1.584, "share_of_its_oxygens_on_Si": 0.37, "share_of_its_oxygens_on_Hf": 0.68}, "Ti": {"effective_coordination_number": 4.24, "oxygen_bond_angstrom": 1.886, "share_of_its_oxygens_on_Si": 0.2, "share_of_its_oxygens_on_Hf": 0.7}}, "Si_O_Si_bridges": 41, "oxygens_on_one_Si": 14, "O_O_bonds": 0}, "structure_from_the_learned_potentials": {"cell_angstrom": [10.5, 10.5, 28.0], "elements": "O Si Si Si O O O Si O O O Si Si O Si O Si Si Si O Si O O Si O O O Si Si O O O O O Si O O Si O O Si O O O O Si O O Si O O O O Si O Si O O O Si Si O O Si O O O O O O O O Hf O O Hf O O O O Hf O O Hf Hf O Hf O O O Hf O Hf O O O O O Hf O Hf O O O Hf O O Hf O O Hf Hf O O Hf O O O O Hf Hf O O O O Hf O Hf O O Hf O O O Hf O O O Hf O Hf O O Hf O O Ti O O Ti O Be Be Be O O Be O Be O Be O", "tags": "111000111110010001101110010110011100010110000011001010110000011100100001212122111212211222111112212121112212111121222211221111222212112222221121111111111111111111", "positions_angstrom": [[4.135, 2.437, 12.351], [3.57, 3.878, 11.526], [6.455, 7.242, 9.198], [1.159, 3.825, 5.985], [6.919, 7.622, 6.0], [6.469, 1.469, 6.222], [10.381, 4.161, 9.931], [7.112, 4.413, 10.804], [9.767, 2.168, 12.355], [9.14, 10.125, 12.687], [5.609, 8.422, 9.93], [8.874, 3.632, 6.31], [10.361, 4.846, 8.485], [4.907, 7.644, 13.242], [3.841, 4.795, 5.788], [1.033, 4.197, 7.571], [7.846, 0.888, 6.899], [7.032, 1.443, 9.754], [4.766, 9.818, 9.853], [4.77, 3.497, 5.389], [8.753, 6.182, 12.594], [9.961, 0.762, 10.224], [3.979, 9.728, 11.255], [8.081, 8.376, 6.884], [1.217, 0.791, 8.221], [9.465, 8.005, 14.246], [1.856, 8.238, 7.402], [5.425, 9.029, 13.964], [0.539, 10.431, 9.383], [8.982, 2.022, 6.603], [10.392, 9.069, 8.854], [6.26, 3.897, 12.071], [10.418, 5.968, 12.662], [0.518, 6.142, 15.445], [2.26, 1.358, 7.119], [3.602, 4.779, 7.388], [3.718, 9.927, 8.612], [9.165, 0.827, 11.617], [2.317, 4.683, 5.196], [7.252, 3.094, 9.83], [3.545, 1.168, 13.407], [7.567, 8.204, 8.444], [1.594, 2.268, 5.97], [10.159, 4.002, 5.358], [4.715, 6.122, 5.467], [6.066, 3.047, 6.272], [5.395, 5.308, 14.572], [5.552, 0.758, 9.779], [0.318, 7.854, 7.878], [0.245, 6.421, 8.651], [1.917, 8.404, 12.465], [8.157, 9.908, 6.343], [5.706, 0.521, 17.171], [4.162, 3.597, 8.33], [7.616, 1.0, 11.196], [4.326, 6.147, 13.68], [7.372, 3.883, 5.748], [3.384, 2.216, 7.931], [7.768, 0.681, 8.485], [3.17, 9.232, 7.236], [5.41, 7.195, 6.477], [4.071, 3.861, 9.958], [6.753, 5.858, 10.078], [2.442, 9.72, 11.736], [5.585, 6.609, 7.992], [2.811, 0.039, 6.342], [1.641, 9.962, 10.407], [9.612, 7.793, 6.757], [8.996, 4.578, 7.633], [4.389, 8.449, 6.545], [5.712, 3.369, 7.844], [5.711, 2.57, 14.389], [4.27, 0.071, 22.375], [2.653, 7.258, 16.914], [5.743, 0.072, 20.99], [4.414, 0.381, 18.922], [2.978, 8.829, 22.748], [8.263, 7.07, 20.796], [8.17, 2.239, 14.482], [7.924, 10.024, 16.103], [2.268, 3.74, 18.344], [8.266, 3.571, 20.797], [1.902, 8.636, 19.089], [4.27, 3.572, 22.378], [6.854, 5.324, 21.282], [7.156, 8.688, 19.016], [0.101, 4.007, 11.88], [5.738, 7.073, 20.988], [0.171, 1.821, 22.798], [0.171, 8.823, 22.801], [7.036, 4.074, 14.962], [1.231, 9.084, 15.313], [8.071, 6.96, 18.714], [0.182, 3.493, 14.228], [1.748, 5.498, 19.159], [3.017, 0.072, 20.79], [5.418, 8.82, 22.803], [4.579, 8.867, 18.475], [9.522, 3.571, 22.378], [1.993, 3.699, 11.661], [1.604, 5.326, 21.276], [1.688, 1.892, 19.124], [8.057, 5.713, 14.004], [2.132, 4.603, 16.47], [1.608, 1.824, 21.275], [0.486, 7.075, 20.985], [10.077, 0.771, 14.752], [6.858, 1.822, 21.283], [8.89, 4.662, 16.108], [9.67, 7.07, 17.638], [4.722, 1.911, 16.128], [8.983, 6.722, 15.786], [5.742, 3.573, 20.991], [6.996, 5.275, 19.12], [1.607, 8.824, 21.274], [0.491, 0.073, 20.985], [0.169, 5.323, 22.801], [5.416, 5.323, 22.804], [0.528, 2.93, 17.249], [5.688, 3.77, 18.642], [9.52, 7.072, 22.378], [8.268, 0.066, 20.798], [3.984, 2.747, 17.794], [0.57, 0.152, 17.168], [7.226, 7.182, 16.783], [2.088, 9.268, 17.23], [3.015, 3.574, 20.794], [9.525, 0.07, 22.377], [8.229, 5.324, 22.752], [8.231, 1.824, 22.753], [0.976, 7.557, 13.957], [2.975, 5.328, 22.747], [4.665, 10.487, 13.634], [6.238, 3.462, 16.725], [6.856, 8.822, 21.281], [3.011, 7.081, 20.792], [0.49, 3.574, 20.986], [2.979, 1.825, 22.747], [4.267, 7.074, 22.376], [5.419, 1.822, 22.804], [3.262, 6.92, 18.778], [5.849, 1.845, 19.314], [8.229, 8.821, 22.754], [6.341, 9.076, 17.11], [2.256, 0.533, 12.692], [2.836, 6.416, 14.4], [0.275, 4.187, 15.887], [3.241, 0.36, 17.294], [8.522, 4.84, 11.599], [8.276, 0.32, 14.587], [5.171, 8.794, 15.537], [8.357, 8.722, 12.946], [0.38, 10.381, 15.655], [9.779, 2.199, 14.047], [8.249, 7.539, 11.969], [4.245, 5.166, 18.61], [2.261, 6.07, 15.913], [3.195, 1.786, 14.834], [0.792, 1.503, 17.896], [3.98, 5.229, 12.325], [5.546, 2.885, 12.91], [7.01, 9.379, 13.66]]}, "structure_after_r2SCAN": {"cell_angstrom": [10.5, 10.5, 28.0], "elements": "O Si Si Si O O O Si O O O Si Si O Si O Si Si Si O Si O O Si O O O Si Si O O O O O Si O O Si O O Si O O O O Si O O Si O O O O Si O Si O O O Si Si O O Si O O O O O O O O Hf O O Hf O O O O Hf O O Hf Hf O Hf O O O Hf O Hf O O O O O Hf O Hf O O O Hf O O Hf O O Hf Hf O O Hf O O O O Hf Hf O O O O Hf O Hf O O Hf O O O Hf O O O Hf O Hf O O Hf O O Ti O O Ti O Be Be Be O O Be O Be O Be O", "tags": "111000111110010001101110010110011100010110000011001010110000011100100001212122111212211222111112212121112212111121222211221111222212112222221121111111111111111111", "positions_angstrom": [[4.223, 2.577, 12.32], [3.645, 4.013, 11.511], [6.443, 7.27, 9.194], [1.159, 3.825, 5.985], [6.919, 7.622, 6.0], [6.469, 1.469, 6.222], [10.421, 4.155, 9.921], [7.2, 4.49, 10.792], [9.848, 2.296, 12.292], [9.24, 10.268, 12.663], [5.604, 8.464, 9.908], [8.874, 3.632, 6.31], [10.361, 4.846, 8.485], [5.037, 7.807, 13.204], [3.841, 4.795, 5.788], [1.033, 4.197, 7.571], [7.846, 0.888, 6.899], [7.065, 1.502, 9.743], [4.799, 9.878, 9.824], [4.77, 3.497, 5.389], [8.857, 6.337, 12.518], [9.969, 0.822, 10.173], [4.034, 9.866, 11.228], [8.081, 8.376, 6.884], [1.217, 0.791, 8.221], [9.569, 8.175, 14.19], [1.856, 8.238, 7.402], [5.535, 9.191, 13.938], [0.536, 10.438, 9.379], [8.982, 2.022, 6.603], [10.392, 9.069, 8.854], [6.414, 3.988, 12.102], [10.517, 6.13, 12.591], [0.661, 6.323, 15.388], [2.26, 1.358, 7.119], [3.602, 4.779, 7.388], [3.718, 9.927, 8.612], [9.223, 0.953, 11.582], [2.317, 4.683, 5.196], [7.295, 3.159, 9.817], [3.627, 1.308, 13.371], [7.567, 8.204, 8.444], [1.594, 2.268, 5.97], [10.159, 4.002, 5.358], [4.715, 6.122, 5.467], [6.066, 3.047, 6.272], [5.504, 5.462, 14.501], [5.585, 0.817, 9.746], [0.318, 7.854, 7.878], [0.245, 6.421, 8.651], [2.062, 8.519, 12.453], [8.157, 9.908, 6.343], [5.912, 0.783, 17.102], [4.162, 3.597, 8.33], [7.66, 1.09, 11.191], [4.444, 6.308, 13.616], [7.372, 3.883, 5.748], [3.384, 2.216, 7.931], [7.768, 0.681, 8.485], [3.17, 9.232, 7.236], [5.41, 7.195, 6.477], [4.111, 3.916, 9.94], [6.768, 5.916, 10.085], [2.506, 9.851, 11.715], [5.585, 6.609, 7.992], [2.811, 0.039, 6.342], [1.635, 10.005, 10.42], [9.612, 7.793, 6.757], [8.996, 4.578, 7.633], [4.389, 8.449, 6.545], [5.712, 3.369, 7.844], [5.817, 2.698, 14.354], [4.548, 0.38, 22.275], [2.83, 7.509, 16.817], [6.02, 0.381, 20.89], [4.617, 0.7, 18.868], [3.255, 9.137, 22.647], [8.54, 7.379, 20.695], [8.287, 2.428, 14.396], [8.096, 10.249, 16.055], [2.468, 4.022, 18.264], [8.544, 3.88, 20.697], [2.14, 8.937, 18.985], [4.548, 3.88, 22.277], [7.132, 5.633, 21.181], [7.397, 8.994, 18.926], [0.179, 4.145, 11.875], [6.015, 7.381, 20.888], [0.449, 2.13, 22.698], [0.448, 9.131, 22.7], [7.15, 4.223, 14.865], [1.349, 9.309, 15.239], [8.296, 7.257, 18.633], [0.286, 3.669, 14.156], [1.991, 5.795, 19.067], [3.295, 0.381, 20.689], [5.696, 9.129, 22.703], [4.801, 9.153, 18.422], [9.8, 3.88, 22.278], [2.072, 3.869, 11.67], [1.882, 5.635, 21.176], [1.936, 2.149, 19.032], [8.186, 5.861, 13.937], [2.313, 4.821, 16.389], [1.885, 2.132, 21.174], [0.764, 7.384, 20.885], [10.195, 0.971, 14.69], [7.135, 2.13, 21.183], [9.06, 4.832, 16.039], [9.866, 7.286, 17.528], [4.827, 2.109, 16.09], [9.103, 6.883, 15.718], [6.02, 3.881, 20.89], [7.222, 5.573, 19.023], [1.884, 9.133, 21.173], [0.769, 0.382, 20.884], [0.447, 5.632, 22.7], [5.693, 5.632, 22.703], [0.687, 3.186, 17.22], [5.908, 4.065, 18.55], [9.798, 7.381, 22.277], [8.546, 0.374, 20.697], [4.179, 2.984, 17.771], [0.773, 0.42, 17.098], [7.406, 7.439, 16.722], [2.284, 9.535, 17.124], [3.293, 3.883, 20.693], [9.803, 0.378, 22.276], [8.506, 5.633, 22.651], [8.509, 2.133, 22.652], [1.089, 7.738, 13.937], [3.253, 5.637, 22.647], [4.753, 10.633, 13.587], [6.408, 3.7, 16.644], [7.134, 9.131, 21.18], [3.288, 7.39, 20.691], [0.768, 3.883, 20.885], [3.256, 2.134, 22.646], [4.545, 7.382, 22.276], [5.697, 2.13, 22.703], [3.502, 7.21, 18.673], [6.062, 2.143, 19.231], [8.506, 9.13, 22.653], [6.5, 9.327, 17.062], [2.336, 0.68, 12.65], [2.968, 6.584, 14.334], [0.426, 4.383, 15.823], [3.463, 0.613, 17.188], [8.617, 4.989, 11.526], [8.391, 0.511, 14.528], [5.286, 8.991, 15.517], [8.468, 8.864, 12.938], [0.518, 10.61, 15.602], [9.883, 2.376, 13.985], [8.334, 7.7, 11.928], [4.461, 5.453, 18.47], [2.435, 6.29, 15.852], [3.287, 1.954, 14.783], [0.998, 1.764, 17.835], [4.111, 5.378, 12.255], [5.638, 2.989, 12.885], [7.119, 9.538, 13.642]]}, "run_times": ["melt and quench of 2 cells with the learned potential PET-MAD, 64 runs (162 atoms): 3,351 to 7,059 s each on 4 vCPUs (AMD EPYC).", "r²SCAN relaxation, 128 runs (162 atoms): 124 to 1,234 s each on 16 vCPUs (AMD EPYC, Intel Xeon).", "HSE06 single point, 4 runs (162 atoms): 381 to 1,154 s each on 16 vCPUs (AMD EPYC, Intel Xeon)."]}